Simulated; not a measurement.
{"defect": "a vacancy of W", "place": "in the electrode's outer plane at interface 1", "stack": "amorphous HfO₂ between W(110) electrodes with 6.2 more O per nm²", "series": ["The electrode's outermost W site at interface 1, in a stack of amorphous HfO₂ between W(110) electrodes with 6.2 more O per nm², by what takes it", "A vacancy of W, in a stack of amorphous HfO₂ between W(110) electrodes with 6.2 more O per nm², by its depth"], "model": "The clean cell has 250 atoms and an area of 114 Å², with sides of 10.4 and 11.0 Å. It repeats the electrode and the oxide with no vacuum, so it's a shorted capacitor with two interfaces, whose outer planes of metal are 19.9 Å apart. The electrode is 5 atomic planes of bcc W(110). It has r²SCAN's lattice. The oxide has 7 O atoms beyond its formula for each interface. So thin a glass lies partly in layers along the electrodes. The learned potential PET-MAD melted the oxide and cooled it over 19 ps to its bulk's density, with springs that kept the electrode whole and the layers from mixing. r²SCAN took the lowest of 3 such stacks, tried 28 local disturbances on it (none of the last round lowered it by over 0.06 eV), and relaxed its atoms and period. It is one model, and a real interface has many structures. A barrier comes from a straight line through the oxide's inner potentials, extended towards the metal, though in a glass they can bend. ", "method": "Plane-wave PAW DFT, with waves that fade out about a cutoff of 510 eV and end at 561, a shifted 2×2×1 k-mesh and 0.2 eV of Gaussian smearing, extrapolated to none. The meta-GGA r²SCAN relaxed all the atoms. The screened hybrid HSE06, the meta-GGA LAK and the GGA PBEsol are single points on its structures. Each functional's last run had a search for lower electronic states, and a free spin unless a note says otherwise. A hybrid gives the oxide the widest gap of these, and is the least suited to the metal. The learned potential PET-MAD relaxed 17 starts at this site. r²SCAN relaxed 3 of the resulting forms. Before r²SCAN's lowest form was chosen, another learned potential relaxed 64 distortions of the best so far, which gave no new form to try. The lattice is the clean stack's. Every formation energy includes r²SCAN's step to a 4×4×1 mesh, which is +0.04 eV. The oxide's band edges are its bulk's in the same functional, lined up by the potential at its inner atoms. A glass's lie in the tails of its bands. The cell is neutral, so any charge on the defect comes from the electrodes, whose Fermi level sets it. Every value is for this cell's 8.8 × 10¹³ defects per cm², with no correction to a lone defect. Inside the oxide that density favours smaller charges, lowers a positive defect's levels and raises a negative one's. No value has vibrations or temperature.", "known_errors": "Against 10 measured barriers for electrons, in stacks with stoichiometric interfaces, HSE06 was 1.34 eV off on average (42% of their size), mostly too low. That failed our check, as it did no better between like cases than predicting no change. Against 8 measured barriers for electrons, in stacks with oxidised interfaces, HSE06 was 0.80 eV off on average (25% of their size), mostly too low. That failed our check, as it did no better between like cases than predicting no change. A defect's shift of the barrier had the measured sign in 9 of 9 cases in HSE06, as a median over sites, though 7 of those medians were under 0.1 eV. No formation energy or size of a shift was checked. Where this model's barriers differ from a real gate's, a defect inside the oxide can take another charge there, and its energy differs by about its charge times that. In r²SCAN, doubling the cell's area (at one k-point) lowered the formation energies of charged defects inside the oxide by 0.07 to 0.21 eV in HfO₂ (four cases, averaging 3.5% of their mean size) and by 0.4 to 0.5 eV in SiO₂ (three, 23%). It moved two in amorphous Al₂O₃ by −0.1 and +0.7 eV, the second of which had rebuilt the small cell's glass, and two at an interface by up to 0.06 eV. A harder search, from other random starts, agreed within 0.02 eV in 22 of 23 sampled cases, and lowered one O vacancy in a glass by 1.4 eV (23%). Both used only PET-MAD. Further starts from another learned potential lowered 5 of 50 cases by over 0.1 eV, by a median of 0.4 eV (19%) and up to 4.8, and the method says whether this case had those. No search annealed, so a lower form can still be missed, above all in a glass.", "notes": ["In r²SCAN the bonding also changed over 5 Å from the defect (Hf122–O142), which is particular to this model, and the bands' shifts include that dipole."], "conventions": "A formation energy exchanges atoms with bcc W. A solid element has its r²SCAN structure and no spin, and a hybrid's energy for a metal is a doubtful zero. Edges and peaks count from the Fermi level, and the near atoms' places from the defect, with z rising through the oxide from interface 1 to 2. The barrier runs from the Fermi level to the oxide's conduction edge. The bands' shift fades towards a far electrode because the two are shorted. The barrier's shift follows that of the bands back to the nearer interface, and a positive one raises the electrode's effective work function.", "the_site_in_the_clean_stack_in_r²SCAN": [{"atom": "W70", "bonds_angstrom": ["O 2.06", "O 2.42", "W 2.65", "W 2.67", "W 2.72", "W 2.73", "W 3.07", "W 3.20"], "bader_charge": 0.43}], "formation_energy_eV": {"HSE06": 0.62, "LAK": 0.41, "r²SCAN": 0.65, "PBEsol": 0.89}, "shift_of_that_barrier_eV": {"HSE06": -0.08, "LAK": -0.07, "r²SCAN": -0.06, "PBEsol": -0.06}, "agreement_of_the_functionals": {"formation_energy": "the same sign in all, with a spread of 0.48 eV, or 75% of its mean size", "shift_of_the_barrier": "the same sign in all, with a spread of 0.02 eV, or 30% of its mean size"}, "relaxed_structure": {"r²SCAN": {"bonds_angstrom": {"O97": {"W67": 2.0, "Hf94": 2.07, "W66": 2.09}, "O175": {"W75": 2.02, "Hf101": 2.03, "W71": 2.07}, "W69": {"O121": 2.28, "O124": 2.28, "W52": 2.63, "W68": 2.66, "W66": 2.67, "W73": 2.74, "W57": 2.81, "W65": 3.08, "W56": 3.13, "W53": 3.15}, "W53": {"W57": 2.68, "W54": 2.72, "W66": 2.73, "W52": 2.74, "W63": 2.74, "W34": 2.78, "W38": 2.83, "W50": 3.15, "W69": 3.15, "W67": 3.17, "W58": 3.18, "W35": 3.22, "W37": 3.24}, "W58": {"W57": 2.69, "W54": 2.73, "W51": 2.74, "W62": 2.74, "W75": 2.74, "W43": 2.77, "W38": 2.79, "W71": 3.01, "W55": 3.16, "W42": 3.17, "W53": 3.18, "W74": 3.21, "W39": 3.22}, "W74": {"O171": 2.23, "W73": 2.56, "W62": 2.64, "W78": 2.69, "W57": 2.73, "W75": 2.85, "W61": 3.04, "W58": 3.21}}, "distances_across_the_vacancy_angstrom": {"W53–W57": {"now": 2.68, "clean": 2.7}, "W53–W54": {"now": 2.72, "clean": 2.72}, "W58–W57": {"now": 2.69, "clean": 2.73}, "W58–W54": {"now": 2.73, "clean": 2.75}, "W74–W57": {"now": 2.73, "clean": 2.76}, "O97–O175": {"now": 3.47, "clean": 2.84}}, "new_bonds_between_host_atoms_angstrom": {"W66–O97": 2.09, "W67–O140": 2.36, "Hf122–O142": 2.4}, "largest_move_of_a_host_atom_angstrom": {"within 5 Å": 0.54, "beyond": 0.52}, "near_atoms_angstrom": {"O97": [0.62, 1.64, 1.39], "O175": [-2.06, -0.56, 1.35], "W53": [1.06, 1.12, -2.11], "W58": [-1.35, -0.96, -2.17], "W69": [2.7, -0.57, -0.01], "W74": [0.18, -2.78, -0.02], "W67": [-0.39, 2.83, 0.12], "W71": [-2.77, 0.73, -0.11], "W57": [1.26, -1.56, -2.21], "O141": [0.59, -1.43, 2.56], "W66": [2.25, 2.06, 0.16], "W54": [-1.58, 1.77, -2.18], "W75": [-2.57, -2.02, 0.05], "Hf94": [1.07, 0.5, 3.05], "O140": [-2.27, 2.13, 1.37], "O124": [2.77, 0.77, 1.84], "O242": [-0.89, 1.06, 3.5], "Hf101": [-2.8, 0.45, 2.95], "W73": [2.67, -3.29, -0.31], "O171": [0.63, -3.87, 1.87], "W52": [3.71, 0.43, -2.22], "W62": [-3.68, -2.14], "W38": [-0.15, 0.1, -4.46], "W63": [0.78, 3.84, -2.13], "O121": [3.97, -1.49, 1.65], "W51": [-4.0, -0.28, -2.29], "W56": [3.98, -2.31, -2.28], "W37": [2.49, -0.59, -4.46], "W61": [1.49, -4.38, -2.25], "W42": [0.08, -2.64, -4.44], "W50": [3.44, 3.17, -2.2], "W65": [4.98, 1.49, -0.2], "W35": [-0.41, 2.82, -4.41], "W55": [-3.77, -3.0, -2.24], "W39": [-2.81, 0.77, -4.46], "W34": [2.24, 2.13, -4.42], "W68": [5.24, -1.36, -0.03], "W78": [0.37, -5.44, 0.31], "W43": [-2.55, -1.95, -4.46]}}}, "other_minima_without_the_electronic_search": {"r²SCAN": [{"eV_higher": 0.15}]}, "electrons": {"HSE06": {"oxide_edges_nearest_the_defect_in_the_clean_stack_eV": {"valence": -4.11}, "bader_charges": {"O97": -1.27, "O175": -1.26, "W69": 0.37, "W53": 0.14, "W58": 0.12, "W74": 0.32}, "their_changes_from_the_clean_stack": {"O97": 0.03, "O175": 0.02, "W69": 0.06, "W53": 0.07, "W58": 0.08, "W74": 0.03}, "spin_on_the_near_atoms_muB": 0.0, "shift_of_the_oxide's_bands_eV_by_distance_from_that_interface": {"4 Å": -0.11, "7 Å": -0.06, "10 Å": -0.04, "13 Å": -0.05, "16 Å": -0.04}}, "LAK": {"oxide_edges_nearest_the_defect_in_the_clean_stack_eV": {"valence": -3.47}, "bader_charges": {"O97": -1.28, "O175": -1.28, "W69": 0.36, "W53": 0.16, "W58": 0.14, "W74": 0.3}, "their_changes_from_the_clean_stack": {"O97": 0.02, "O175": 0.02, "W69": 0.06, "W53": 0.08, "W58": 0.09, "W74": 0.02}, "spin_on_the_near_atoms_muB": 0.0, "shift_of_the_oxide's_bands_eV_by_distance_from_that_interface": {"4 Å": -0.1, "7 Å": -0.06, "10 Å": -0.04, "13 Å": -0.04, "16 Å": -0.04}}, "r²SCAN": {"oxide_edges_nearest_the_defect_in_the_clean_stack_eV": {"valence": -3.37}, "bader_charges": {"O97": -1.25, "O175": -1.24, "W69": 0.36, "W53": 0.13, "W58": 0.11, "W74": 0.31}, "their_changes_from_the_clean_stack": {"O97": 0.03, "O175": 0.02, "W69": 0.05, "W53": 0.07, "W58": 0.07, "W74": 0.03}, "spin_on_the_near_atoms_muB": 0.0, "shift_of_the_oxide's_bands_eV_by_distance_from_that_interface": {"4 Å": -0.09, "7 Å": -0.05, "10 Å": -0.04, "13 Å": -0.04, "16 Å": -0.04}}, "PBEsol": {"oxide_edges_nearest_the_defect_in_the_clean_stack_eV": {"valence": -3.04}, "bader_charges": {"O97": -1.19, "O175": -1.18, "W69": 0.35, "W53": 0.11, "W58": 0.09, "W74": 0.31}, "their_changes_from_the_clean_stack": {"O97": 0.03, "O175": 0.02, "W69": 0.04, "W53": 0.06, "W58": 0.06, "W74": 0.04}, "spin_on_the_near_atoms_muB": 0.0, "shift_of_the_oxide's_bands_eV_by_distance_from_that_interface": {"4 Å": -0.09, "7 Å": -0.04, "10 Å": -0.03, "13 Å": -0.04, "16 Å": -0.03}}}, "run_times": ["search of the defect's forms with the learned potential PET-MAD (249 atoms): 306 s on 16 vCPUs (AMD EPYC).", "relaxation with r²SCAN, 5 runs (249 to 250 atoms): 175 to 1,712 s each on 16 vCPUs (AMD EPYC, Intel Xeon).", "single point with r²SCAN, 4 runs (249 to 250 atoms): 482 to 1,737 s each on 32 vCPUs (AMD EPYC, AMD EPYC 9755, Intel Xeon).", "relaxations with a learned potential, and not DFT (249 atoms): 13 s on one shared H100.", "single point with HSE06, 2 runs (249 to 250 atoms): 222 to 224 s each on one H100.", "run in the DFT code that needed a larger machine (249 atoms): 3,167 s on 60 vCPUs (Intel Xeon).", "single point with LAK, 2 runs (249 to 250 atoms): 974 to 2,344 s each on 32 vCPUs (AMD EPYC, AMD EPYC 9755).", "single point with PBEsol, 2 runs (249 to 250 atoms): 487 to 1,276 s each on 32 vCPUs (AMD EPYC, AMD EPYC 9755)."]}